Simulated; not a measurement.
{"formula": "Ti3Ta3Si4", "space_group": "Amm2", "property": "surface energy and work function", "of": {"face": "(0 1 1)", "terminations": ["Si, with Ti at 0.30 Å, Ti at 1.34 Å, Si at 1.62 Å, Ta at 2.49 Å, Si at 3.32 Å and Ta at 3.64 Å beneath it as cut", "Ta, with Si at 0.81 Å and Ti at 1.14 Å beneath it as cut"]}, "method": {"name": "r²SCAN on a slab", "program": "dft", "known_error": "In our r²SCAN tests, work functions were 0.2 eV too low on average and up to 0.7 (37 faces of 16 crystals), and five elements' mean surface energies within 21% of measurement; compounds' are untested."}, "notes": ["The surface stress is rough: in our test on one face of a metal, it went from 0.8 to 1.9 N/m with the mesh and the thickness.", "The cut breaks 21.8 Ti–Ta (3.01 to 3.49 Å), 17.4 Ti–Si (2.63 to 2.65 Å), 8.7 Ta–Si (2.61 to 2.63 Å), 4.4 Si–Si (2.37 Å) and 4.4 Ti–Ti (3.24 Å) bonds per nm², for the two new faces together.", "The slab's two sides differ, so its energy and stress are their means, and any pair of numbers is in the order of the terminations.", "The slab is bare and stoichiometric. A learned potential (PET-OMat) chose its cut and starting positions, from which r²SCAN relaxed it, with its middle held. A reconstruction may have been missed, and no other thickness was tried.", "The values leave out spin–orbit coupling."], "structure": {"cell": {"a": 3.438, "b": 9.414, "c": 9.46}, "sites": [["Ti", "2a", 0, 0, 0], ["Ti", "4d", 0, 0.1721, 0.3288], ["Ta", "2a", 0, 0, 0.6556], ["Ta", "4e", 0.5, 0.2495, 0.579], ["Si", "2b", 0.5, 0, 0.201], ["Si", "2b", 0.5, 0, 0.4511], ["Si", "4e", 0.5, 0.1276, 0.8312]], "relaxed_in": "r²SCAN", "starting_structure": "a guess, made by putting other elements into another crystal's structure, and relaxing or resizing it with learned potentials", "slab": {"atoms": 20, "thickness_A": 13.3, "surface_cell": {"a": 3.44, "b": 6.67, "gamma": 90.0}}}, "values": {"mean_surface_energy_J_per_m2": 2.69, "work_function_eV": [4.34, 3.55], "mean_tensile_surface_stress_averaged_over_directions_N_per_m": 1.7, "outer_atoms_move_out_from_slab_middle_A": [{"Si": 0.03}, {"Ta": -0.18}]}, "ground_state": {"method": "r²SCAN", "program": "dft", "energy_above_hull_meV_per_atom": 0, "magnetic_order": "none"}, "notes_on_the_results": {"notes": ["Another cut of this face gives 2.72 J/m², as the mean of its two sides."]}, "run_times": {"this_property": ["The learned potential PET-OMat, first guess at the structure, which DFT may not use (10 atoms): 7 s on 4 vCPUs (Intel Xeon).", "The learned potential PET-OMat, screening and relaxations of candidate slabs, 3 runs (at most 112 atoms): from 45 s (1 face) to 2.9 min (14 faces) on 16 vCPUs, summing to 4.4 min.", "r²SCAN relaxation in a fixed cell, 6 runs (cell with vacuum): from 43 s (20 atoms, 66 k-points, 5 steps) to 2.2 min (50 atoms, 20 k-points, 5 steps) on 16 vCPUs, summing to 7.6 min.", "r²SCAN single point, 10 runs: from 19 s (10 atoms, 1,344 k-points) to 2.2 min (30 atoms, 96 k-points, cell with vacuum) on 16 vCPUs, summing to 11 min.", "Together these used 6.2 vCPU-hours.", "These runs were for 6 cuts of its faces together."]}}